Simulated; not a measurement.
{"formula": "RbV2WO8", "space_group": "C2/m", "property": "band gap", "method": {"name": "HSE06, without phonons or spin–orbit coupling", "program": "dft", "known_error": "In our tests HSE06 left no gap in two magnets that are measured to have one of about 1 eV or more."}, "notes": ["The calculation keeps the crystal's symmetry, so it could miss a gap that needs orbitals or charges to order, or atoms to pair.", "Spin–orbit coupling, which is left out, can open a gap in a partly filled 4d or 5d shell.", "An atomic sphere holds only a third to three quarters of a 4d or 5d ion's spin.", "The remaining notes are on the crystal's structure and ground state.", "The magnetic orders were compared without spin–orbit coupling, which is strong on W, and can change which is lowest.", "r²SCAN+U can choose the wrong magnetic order, or give one to a crystal that really has none.", "A U can give moments to a compound with one d electron that really has none, as it does the metal SrVO₃, and VO₂, whose ions really pair.", "With a U, an order of the d orbitals can distort a crystal far more than it really does."], "caution": "The crystal's structure or ground state is in some doubt; see the notes after the results.", "values": {"band_gap_eV": 0.0, "sizes_of_the_largest_moments_within_atomic_spheres_μB": {"W": 0.29, "V": 0.19}}, "structure": {"cell": {"a": 9.267, "b": 5.6, "c": 7.993, "beta": 92.74}, "sites": [["Rb", "2a", 0, 0, 0], ["V", "4i", 0.3572, 0, 0.7097], ["W", "2c", 0, 0, 0.5], ["O", "4i", 0.1992, 0, 0.5847], ["O", "4i", 0.3223, 0, 0.9054], ["O", "8j", 0.0441, 0.2395, 0.3362]], "relaxed_in": "r²SCAN+U (U = 1 eV on V and 3 eV on W)", "starting_structure": "a calculated one from the Alexandria database"}, "ground_state": {"method": "r²SCAN+U", "program": "dft", "energy_above_hull_meV_per_atom": 46, "band_gap_eV": 0.0, "band_gap_with_spin_orbit_eV": 0.0, "magnetic_order": "antiferromagnetic"}, "notes_on_the_results": {"notes": ["The remaining notes are on the crystal's structure and ground state.", "The crystal's relaxation began in space group P-3m1 with 12 atoms in the primitive cell, and didn't keep that symmetry.", "The ground state's Fermi level lies about 0.7 eV above a gap of about 2.0 eV, with 2 electrons between them for every 24 atoms.", "The crystal comes out as a metal with its U, which suits insulators: a U favours moments, and an order of charges or orbitals that would open a gap can be missed."]}, "run_times": {"this_property": ["HSE06 single point with band energies, 2 runs (24 atoms, 42 k-points, bands at 4 k-points, spin-polarised): 59 to 71 s each on 32 vCPUs (Intel Xeon).", "PBEsol+U single point, 2 runs (24 atoms, 9 k-points, spin-polarised): 9 s each on 4 vCPUs (Intel Xeon).", "PBEsol+U search for the lowest filling of the orbitals (24 atoms, 9 k-points, spin-polarised, light settings): 3.4 min on 4 vCPUs (Intel Xeon).", "Together these used 84 vCPU-minutes."]}}